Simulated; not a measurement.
{"material": "amorphous SiO₂/largely crystalline HfO₂ with an oxide layer of 75% Pa and 25% V", "family": "dipole layers between amorphous silica and largely crystalline hafnia", "design": {"dopant": "V", "codopant": "Pa", "share": 75}, "added_cations_1e14_per_cm2": {"Pa": 5.44, "V": 1.81}, "method": "Learned potentials made this structure. NEP89 quenched the two films, and PET-MAD relaxed them, and then, with every mass set to 25 u, melted the middle of the stack at 5000 K, held it at 3200 K for 4.5 ps, cooled it to 1400 K in 9 ps and then to 100 K, and relaxed it. r²SCAN at 500 eV (PAW, Γ point, dipole correction) then relaxed it for up to 12 steps, towards 0.12 eV/Å. Atoms tagged 0 stayed where the potentials put them, and those tagged 2 moved as one body. The undoped stacks' and crystalline oxides' values were calculated beforehand in the DFT code, with the same PAW files. A threshold shift is the vacuum step of a blank, which is the same stack with a layer of HfO₂, less this stack's.", "check_against_measurements": "This method missed its check: for six elements, differences between mean shifts were 0.32 V off, where 0.25 was allowed and predicting no change gives 0.44. That supports a large change's direction, and not its size. The other quantities are unchecked. No measured shift was compared for Pa. No measured shift was compared for V.", "limits": "There is no silicon channel, gate metal or fixed charge, and the layer was put at the interface by hand. The potentials have no explicit long-range electrostatics. PET-MAD's energies favour large dipoles more than r²SCAN's do, so it probably exaggerates differences between layers. The slab's free faces can set its gap. The melt's height is fixed by an assumed volume for each oxide, which the added thickness mostly repeats.", "note": "This is one small glass. Its step scatters from glass to glass by 0.6 to 1.2 V, depending on the layer, so only the mean of many is a prediction. A state's shares are as the DFT code divides it among the atoms, and another division would give other shares.", "zero_of_the_shifts": "The blank only adds HfO₂ to HfO₂, which should shift nothing, yet its vacuum step lies 0.26 ± 0.05 V from that of the stack with no layer, for an unknown cause. So the zero of these shifts is unsure by about that much, and those from the blank were mostly more negative than the measured ones.", "threshold_shift_of_all_cells_V": {"mean": -0.267, "standard_error": 0.06, "cells": 127, "mean_from_the_stack_with_no_layer": -0.001}, "r2SCAN": {"vacuum_step_hafnia_less_silica_eV": -0.398, "slab_gap_eV": 2.769, "highest_filled_state_shares": {"O": 0.95, "Si": 0.0, "Hf": 0.05, "Pa": 0.0, "V": 0.0}, "lowest_empty_state_shares": {"O": 0.14, "Si": 0.0, "Hf": 0.02, "Pa": 0.78, "V": 0.06}, "threshold_shift_V": -0.997, "largest_force_left_eV_per_angstrom": 0.09, "dopants": {"Pa": {"effective_coordination_number": 5.46, "oxygen_bond_angstrom": 2.168, "share_of_its_oxygens_on_Si": 0.1, "share_of_its_oxygens_on_Hf": 0.8}, "V": {"effective_coordination_number": 3.85, "oxygen_bond_angstrom": 1.71, "share_of_its_oxygens_on_Si": 0.12, "share_of_its_oxygens_on_Hf": 0.75}}, "Si_O_Si_bridges": 45, "oxygens_on_one_Si": 6, "O_O_bonds": 0}, "structure_from_the_learned_potentials": {"cell_angstrom": [10.5, 10.5, 30.0], "elements": "O O Si O Si O O O O O Si Si O O O O O O O Si O O Si O O O O O Si O O O O Si O Si O Si O O Si O O O Si O O O Si O Si Si Si Si Si O O O O O O O O O Si Si Si Si O Si O Si O O O Hf O O O O O O O Hf Hf O O O O O Hf Hf O O O O O O Hf Hf O O Hf O Hf O O Hf Hf O Hf Hf O O Hf O Hf O O Hf O O O O O O Hf O Hf O O Hf O O O Hf O Hf Hf O O Hf Hf O Pa V Pa O O V O O O O O O O Pa O O O O Pa O O O O Pa O O Pa O", "tags": "1110110010000111110001001100101010111010100110110100000000110000011111112122121211122221112122111121111112211221122212222121222211221112112221121111111111111111111111111111", "positions_angstrom": [[2.325, 3.298, 11.827], [10.253, 4.71, 9.625], [2.109, 0.608, 9.564], [2.556, 7.418, 8.772], [1.326, 2.013, 11.956], [2.611, 9.904, 16.398], [2.048, 0.667, 7.945], [3.734, 3.728, 6.011], [1.717, 9.552, 9.876], [0.396, 8.59, 7.727], [4.088, 7.032, 8.421], [5.14, 9.681, 6.892], [4.251, 5.845, 7.334], [1.915, 0.824, 12.85], [4.825, 10.412, 11.773], [0.412, 8.33, 17.214], [0.18, 7.373, 9.999], [0.988, 5.623, 11.752], [7.866, 5.01, 7.622], [4.957, 4.532, 6.696], [5.914, 10.472, 8.094], [8.2, 0.02, 9.368], [1.022, 4.642, 8.585], [4.654, 8.32, 7.632], [6.183, 1.57, 10.237], [6.407, 8.889, 10.265], [7.579, 8.41, 7.923], [7.849, 2.363, 8.362], [8.909, 2.539, 12.46], [9.134, 9.117, 5.85], [10.496, 2.726, 12.545], [1.551, 3.405, 7.673], [7.164, 4.292, 9.983], [1.189, 8.236, 9.075], [6.815, 9.142, 12.92], [10.307, 5.97, 10.694], [4.718, 7.857, 11.964], [7.139, 3.821, 8.442], [3.655, 5.484, 11.782], [9.204, 5.132, 5.479], [2.306, 4.787, 11.26], [6.347, 9.361, 5.817], [3.873, 10.435, 6.219], [2.279, 4.856, 9.616], [5.727, 9.099, 11.718], [7.524, 7.031, 5.736], [6.306, 5.818, 11.902], [1.054, 1.512, 10.404], [2.306, 0.413, 6.361], [3.564, 1.21, 10.03], [7.704, 5.474, 6.074], [7.001, 9.549, 8.917], [0.225, 5.644, 5.867], [2.143, 3.384, 6.131], [7.676, 8.526, 6.297], [5.615, 3.677, 7.912], [6.231, 4.824, 5.667], [2.024, 1.841, 5.628], [4.922, 6.542, 9.712], [8.645, 1.97, 10.976], [0.423, 7.21, 5.411], [0.58, 5.734, 7.46], [1.295, 9.807, 5.695], [1.266, 4.502, 5.302], [0.193, 8.676, 6.136], [4.876, 6.399, 11.324], [7.58, 4.976, 11.348], [7.733, 1.511, 9.76], [8.794, 6.088, 11.3], [6.176, 9.151, 14.482], [4.833, 2.455, 12.266], [4.813, 1.363, 11.07], [9.073, 6.985, 22.863], [6.136, 2.13, 14.792], [7.323, 9.738, 24.637], [5.576, 8.449, 24.257], [10.054, 0.566, 18.766], [2.077, 4.466, 22.673], [9.18, 5.187, 18.989], [3.827, 2.055, 24.696], [4.256, 8.503, 19.694], [5.353, 0.787, 19.002], [5.501, 8.834, 17.273], [9.079, 3.207, 24.261], [0.324, 0.622, 23.163], [5.581, 4.457, 22.676], [0.329, 2.056, 24.69], [2.102, 4.58, 15.677], [7.313, 2.73, 17.215], [7.391, 0.178, 20.988], [9.074, 8.45, 24.256], [0.185, 6.622, 18.82], [3.82, 9.74, 24.631], [7.324, 7.298, 24.684], [10.189, 8.277, 19.975], [10.013, 5.847, 14.085], [10.435, 3.018, 20.339], [2.038, 10.156, 19.034], [7.325, 5.866, 23.157], [0.764, 10.345, 17.265], [1.547, 4.906, 18.61], [4.712, 4.42, 14.544], [5.525, 9.989, 20.446], [7.892, 7.135, 17.368], [1.192, 1.635, 19.738], [3.822, 7.3, 24.683], [3.825, 4.495, 24.629], [3.913, 5.157, 16.222], [0.935, 3.805, 17.013], [0.32, 9.741, 24.628], [3.823, 5.869, 23.157], [9.153, 9.977, 20.187], [7.324, 5.697, 21.035], [7.329, 2.053, 24.698], [3.825, 0.622, 23.169], [0.326, 4.496, 24.624], [3.593, 8.263, 17.569], [5.579, 9.708, 22.678], [2.076, 6.988, 22.859], [5.579, 3.204, 24.264], [2.078, 1.736, 22.875], [6.59, 4.918, 18.357], [5.574, 6.982, 22.867], [9.251, 8.105, 14.835], [2.072, 9.712, 22.673], [9.077, 4.461, 22.674], [2.078, 3.207, 24.259], [5.578, 1.732, 22.882], [2.821, 10.302, 14.386], [2.102, 7.478, 18.954], [9.076, 1.736, 22.877], [7.326, 0.619, 23.17], [0.381, 0.248, 21.09], [0.562, 5.789, 20.894], [3.724, 0.074, 21.132], [2.074, 8.452, 24.252], [1.591, 8.688, 14.132], [8.801, 4.112, 20.617], [0.324, 5.871, 23.151], [7.329, 4.494, 24.632], [9.069, 9.711, 22.677], [2.319, 4.656, 20.491], [8.257, 4.719, 17.164], [0.325, 7.3, 24.679], [2.216, 8.822, 20.597], [4.785, 2.723, 14.084], [0.727, 7.218, 15.284], [2.689, 2.741, 20.292], [4.279, 3.541, 17.298], [7.094, 8.508, 17.922], [7.109, 10.082, 15.404], [7.539, 5.082, 15.373], [4.582, 4.317, 19.946], [3.52, 1.804, 14.706], [9.589, 3.264, 16.412], [3.591, 6.22, 21.067], [4.632, 9.588, 14.372], [8.081, 6.595, 14.126], [10.308, 5.766, 16.849], [1.409, 1.968, 17.683], [2.949, 7.072, 16.062], [4.464, 6.39, 17.942], [5.558, 6.157, 19.859], [6.754, 8.263, 19.657], [10.138, 0.459, 15.773], [8.057, 3.957, 12.505], [8.102, 9.842, 18.134], [5.68, 2.844, 18.732], [7.335, 2.925, 20.13], [8.454, 1.626, 13.673], [8.252, 1.356, 15.768], [6.324, 7.572, 14.847]]}, "structure_after_r2SCAN": {"cell_angstrom": [10.5, 10.5, 30.0], "elements": "O O Si O Si O O O O O Si Si O O O O O O O Si O O Si O O O O O Si O O O O Si O Si O Si O O Si O O O Si O O O Si O Si Si Si Si Si O O O O O O O O O Si Si Si Si O Si O Si O O O Hf O O O O O O O Hf Hf O O O O O Hf Hf O O O O O O Hf Hf O O Hf O Hf O O Hf Hf O Hf Hf O O Hf O Hf O O Hf O O O O O O Hf O Hf O O Hf O O O Hf O Hf Hf O O Hf Hf O Pa V Pa O O V O O O O O O O Pa O O O O Pa O O O O Pa O O Pa O", "tags": "1110110010000111110001001100101010111010100110110100000000110000011111112122121211122221112122111121111112211221122212222121222211221112112221121111111111111111111111111111", "positions_angstrom": [[2.264, 3.3, 11.865], [10.239, 4.695, 9.605], [2.092, 0.611, 9.568], [2.556, 7.418, 8.772], [1.249, 2.02, 11.965], [2.302, 9.974, 16.427], [2.048, 0.667, 7.945], [3.734, 3.728, 6.011], [1.697, 9.556, 9.879], [0.396, 8.59, 7.727], [4.088, 7.032, 8.421], [5.14, 9.681, 6.892], [4.251, 5.845, 7.334], [1.775, 0.816, 12.87], [4.873, 10.469, 11.817], [0.159, 8.382, 17.176], [0.177, 7.361, 9.981], [0.934, 5.61, 11.749], [7.866, 5.01, 7.622], [4.957, 4.532, 6.696], [5.914, 10.472, 8.094], [8.199, 0.021, 9.366], [1.022, 4.642, 8.585], [4.654, 8.32, 7.632], [6.177, 1.584, 10.227], [6.416, 8.912, 10.292], [7.579, 8.41, 7.923], [7.849, 2.363, 8.362], [8.843, 2.562, 12.426], [9.134, 9.117, 5.85], [10.428, 2.751, 12.555], [1.551, 3.405, 7.673], [7.106, 4.312, 9.974], [1.189, 8.236, 9.075], [6.666, 9.035, 13.018], [10.274, 5.963, 10.669], [4.618, 7.887, 11.891], [7.139, 3.821, 8.442], [3.623, 5.484, 11.766], [9.204, 5.132, 5.479], [2.262, 4.781, 11.275], [6.347, 9.361, 5.817], [3.873, 10.435, 6.219], [2.261, 4.847, 9.631], [5.679, 9.102, 11.728], [7.524, 7.031, 5.736], [6.275, 5.867, 11.906], [1.041, 1.531, 10.397], [2.306, 0.413, 6.361], [3.558, 1.177, 10.03], [7.704, 5.474, 6.074], [7.001, 9.549, 8.917], [0.225, 5.644, 5.867], [2.143, 3.384, 6.131], [7.676, 8.526, 6.297], [5.615, 3.677, 7.912], [6.231, 4.824, 5.667], [2.024, 1.841, 5.628], [4.93, 6.531, 9.699], [8.653, 2.016, 10.926], [0.423, 7.21, 5.411], [0.58, 5.734, 7.46], [1.295, 9.807, 5.695], [1.266, 4.502, 5.302], [0.193, 8.676, 6.136], [4.83, 6.414, 11.306], [7.54, 5.006, 11.321], [7.722, 1.51, 9.748], [8.751, 6.104, 11.228], [5.92, 9.161, 14.551], [4.755, 2.535, 12.198], [4.804, 1.387, 11.059], [8.633, 6.808, 22.963], [6.072, 2.398, 14.662], [6.883, 9.561, 24.736], [5.136, 8.272, 24.356], [9.649, 0.433, 18.827], [1.637, 4.288, 22.773], [8.846, 4.926, 19.041], [3.387, 1.878, 24.795], [3.788, 8.359, 19.802], [4.953, 0.672, 19.149], [5.104, 8.76, 17.386], [8.639, 3.029, 24.361], [-0.116, 0.444, 23.262], [5.141, 4.28, 22.776], [-0.111, 1.878, 24.79], [1.73, 4.525, 15.788], [6.92, 2.706, 17.236], [6.971, -0.022, 21.084], [8.634, 8.273, 24.355], [-0.199, 6.446, 19.022], [3.38, 9.562, 24.731], [6.884, 7.12, 24.783], [9.803, 8.156, 20.058], [9.717, 5.92, 14.103], [10.065, 2.915, 20.54], [1.664, 10.068, 19.063], [6.885, 5.689, 23.256], [0.418, 10.383, 17.288], [1.185, 4.77, 18.738], [4.314, 4.443, 14.528], [5.103, 9.827, 20.546], [7.48, 6.932, 17.6], [0.747, 1.536, 19.832], [3.382, 7.122, 24.782], [3.385, 4.318, 24.728], [3.547, 5.103, 16.282], [0.499, 3.812, 17.088], [-0.12, 9.563, 24.727], [3.383, 5.691, 23.256], [8.745, 9.843, 20.262], [6.904, 5.519, 21.113], [6.889, 1.876, 24.797], [3.385, 0.444, 23.268], [-0.114, 4.319, 24.724], [3.162, 8.192, 17.694], [5.139, 9.531, 22.778], [1.636, 6.811, 22.958], [5.139, 3.026, 24.363], [1.638, 1.558, 22.974], [6.176, 4.803, 18.509], [5.134, 6.804, 22.966], [8.931, 8.066, 15.007], [1.632, 9.534, 22.773], [8.637, 4.283, 22.773], [1.638, 3.03, 24.359], [5.138, 1.555, 22.981], [2.57, 10.233, 14.432], [1.661, 7.378, 19.041], [8.636, 1.559, 22.977], [6.886, 0.441, 23.27], [0.011, 0.075, 21.159], [0.132, 5.649, 20.978], [3.267, -0.112, 21.223], [1.634, 8.274, 24.352], [1.308, 8.684, 14.182], [8.351, 3.955, 20.71], [-0.116, 5.693, 23.251], [6.889, 4.317, 24.731], [8.629, 9.534, 22.776], [1.904, 4.44, 20.617], [7.809, 4.729, 17.253], [-0.115, 7.123, 24.778], [1.766, 8.783, 20.675], [4.604, 2.802, 14.003], [0.417, 7.227, 15.389], [2.295, 2.542, 20.411], [3.969, 3.474, 17.281], [6.649, 8.326, 18.073], [6.725, 10.242, 15.422], [7.228, 5.167, 15.411], [4.156, 4.147, 19.947], [3.491, 1.741, 14.63], [9.177, 3.311, 16.383], [3.166, 6.006, 21.166], [4.361, 9.477, 14.338], [7.802, 6.644, 14.139], [9.98, 5.774, 16.992], [0.951, 1.973, 17.802], [2.594, 7.043, 16.132], [4.083, 6.325, 18.009], [5.086, 5.998, 19.989], [6.242, 8.058, 19.786], [9.754, 0.538, 15.841], [8.001, 3.984, 12.474], [7.677, 9.61, 18.352], [5.304, 2.707, 18.757], [6.96, 2.728, 20.165], [8.321, 1.615, 13.584], [7.927, 1.511, 15.675], [6.126, 7.621, 15.019]]}, "run_times": ["melt and quench of 2 cells with the learned potential PET-MAD, 64 runs (172 atoms): 1,989 to 6,439 s each on 4 vCPUs (AMD EPYC, Intel Xeon).", "r²SCAN relaxation, 128 runs (172 atoms): 423 to 2,079 s each on 16 vCPUs (AMD EPYC, Intel Xeon).", "HSE06 single point, 4 runs (172 atoms): 623 to 1,666 s each on 16 vCPUs (AMD EPYC, Intel Xeon)."]}